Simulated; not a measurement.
{"formula": "BaCuUS4", "space_group": "P2_1/m", "property": "band gap", "method": {"name": "HSE06, without phonons or spin–orbit coupling", "program": "dft", "known_error": "We have no test on such magnets, and in our tests on four magnetic dioxides of actinides HSE06 missed the measured gap by 0.3 eV on average."}, "notes": ["Whether the gap is direct is judged in the zone of the magnetic cell, which is twice as large as the crystal's primitive cell and folds its bands.", "HSE06 with spin–orbit coupling isn't set up here for magnets.", "Spin–orbit coupling, which is left out, splits a partly filled f shell, and may change this gap markedly.", "The remaining notes are on the crystal's structure and ground state.", "A partly filled 5f shell has several states in r²SCAN, and a calculation can end in one that is up to 0.1 eV per atom above the lowest, with another gap and another ranking of the magnetic orders.", "The ground state's moments on uranium are the spins alone, without the orbital moments that spin–orbit coupling brings. The real moments on uranium, and their order, may be quite different, or they may vanish.", "r²SCAN puts the filled 5f levels of uranium too high and the empty ones too low, which can close a gap.", "The ground state's band edges weren't searched for again with spin–orbit coupling, so its gap with that may be too wide. The ground state's two gaps alone don't show whether spin–orbit coupling has inverted the bands.", "r²SCAN can give a metal moments that are too large, or that the real one lacks, and can choose the wrong order."], "caution": "The crystal's structure or ground state is in some doubt; see the notes after the results.", "values": {"band_gap_eV": 0.68, "gap_type": "direct", "least_direct_gap_eV": 0.68, "band_gap_with_spin_orbit_eV": null}, "structure": {"cell": {"a": 6.659, "b": 5.87, "c": 8.6, "beta": 107.84}, "sites": [["Ba", "2e", 0.2584, 0.25, 0.0613], ["Cu", "2e", 0.7648, 0.25, 0.6788], ["U", "2e", 0.2596, 0.25, 0.5604], ["S", "2e", 0.5675, 0.25, 0.4145], ["S", "2e", 0.5662, 0.25, 0.8511], ["S", "4f", 0.0181, 0.5147, 0.7154]], "relaxed_in": "r²SCAN", "starting_structure": "a calculated one from the Alexandria database"}, "ground_state": {"method": "r²SCAN", "program": "dft", "energy_above_hull_meV_per_atom": 34, "band_gap_eV": 0.0, "band_gap_with_spin_orbit_eV": 0.05, "magnetic_order": "antiferromagnetic"}, "notes_on_the_results": {"notes": ["The structure was relaxed as a metal's, since r²SCAN leaves it no gap.", "The remaining notes are on the crystal's structure and ground state.", "Against the structure on which the magnetic orders were first compared, the lowest one's relaxation strains the crystal by up to 1.4%.", "The ground state's bands, in r²SCAN, touch or overlap only slightly, and that functional can close a real gap."]}, "run_times": {"this_property": ["HSE06 single point with band energies, with its SCF unconverged, 2 runs (28 atoms, 18 k-points, bands at 9 k-points, spin-polarised): 5.5 to 7.8 min each on 32 vCPUs (Intel Xeon).", "PBEsol+U single point, 2 runs (28 atoms, 6 k-points, spin-polarised): 40 to 83 s each on 4 vCPUs (Intel Xeon).", "PBEsol+U search for the lowest filling of the orbitals (28 atoms, 6 k-points, spin-polarised, light settings): 2.8 min on 4 vCPUs (Intel Xeon).", "HSE06 single point with band energies, 4 runs (28 atoms, 18 k-points, spin-polarised): from 24 min (bands at 9 k-points) to 36 min (bands at 14 k-points) on 32 vCPUs (Intel Xeon), summing to 1.9 h.", "Together these used 69 vCPU-hours."]}}